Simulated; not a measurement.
{"series": "Binding of C₃H₄N₂, to give Ru(III) with n × pyrazole, at a net charge of +3", "what_changes": "the number of ligands, n", "about": "These values are gathered from the members' own records, and the series may have further members that aren't given here. A pair of members is compared in the methods that have both. The methods disagree on it if two put it in opposite orders, each by more than any stated margin, and it's otherwise too close to tell if one is within that margin. Signs are counted likewise. A percentage is null where the mean size is within the margin. Agreement between methods doesn't show that they're right.", "quantities": [{"quantity": "log₁₀ K of binding, with 12 outer waters", "methods_and_checks": ["Single points in def2-TZVPD and SMD water, with any CCSD(T) in a local approximation (DLPNO) and near its basis limit, on B3LYP-D4's structures and vibrations of the lowest forms that a learned potential proposed, at 25 °C. Any CCSD(T) has ωB97M-V's outer waters. All methods share their arrangements, which scatter by about 6 kJ/mol a solute, so small differences between members may be chance. Against 553 binding constants that were measured, or follow from measured constants, ωB97M-V's values with 12 outer waters were 2.5 powers of ten off on average (50% of their mean size), with a mean error of +1.8. The other methods' average misses were: PBE0-D3(BJ) 3.3, r²SCAN-D4 2.9, CCSD(T) 2.5 (on 131). Between like-charged cases that differ only in the ion or the ligand, the 2741 changes were off by 67% of their measured mean size, and 92% of the 1754 of a power of ten or more had the right sign. Within one oxidation state, the 2708 changes were off by 67% of their measured mean size, and 92% of the 1736 of a power of ten or more had the right sign. The check of ωB97M-V, whose marks were 2 powers of ten, 50% and 85%, was missed."], "members": [{"member": "n = 1", "note": "[Ru(H₂O)₆]³⁺ + C₃H₄N₂ ⇌ [Ru(C₃H₄N₂)(H₂O)₅]³⁺ + H₂O.", "ωB97M-V": 7.5, "PBE0-D3(BJ)": 8.0, "r²SCAN-D4": 7.8}, {"member": "n = 2", "note": "[Ru(C₃H₄N₂)(H₂O)₅]³⁺ + C₃H₄N₂ ⇌ [Ru(C₃H₄N₂)₂(H₂O)₄]³⁺ + H₂O.", "ωB97M-V": 8.4, "PBE0-D3(BJ)": 8.6, "r²SCAN-D4": 8.9}], "agreement": {"margin": 0.5, "all methods": {"on_each_member's_sign": {"agree": 2, "disagree": 0}, "on_each_pair's_order": {"agree": 1, "disagree": 0}}, "PBE0-D3(BJ) against ωB97M-V": {"on_each_member's_sign": {"agree": 2, "disagree": 0}, "on_each_pair's_order": {"agree": 1, "disagree": 0}, "mean_difference": 0.35, "mean_absolute_difference_as_percent_of_the_mean_size": 4.4, "mean_absolute_difference_in_changes_between_members_as_percent_of_their_mean_size": 33.3}, "r²SCAN-D4 against ωB97M-V": {"on_each_member's_sign": {"agree": 2, "disagree": 0}, "on_each_pair's_order": {"agree": 1, "disagree": 0}, "mean_difference": 0.4, "mean_absolute_difference_as_percent_of_the_mean_size": 5.0, "mean_absolute_difference_in_changes_between_members_as_percent_of_their_mean_size": 22.2}}}, {"quantity": "log₁₀ K of binding, with no outer waters", "methods_and_checks": ["Single points in def2-TZVPD and SMD water, with any CCSD(T) in a local approximation (DLPNO) and near its basis limit, on B3LYP-D4's structures and vibrations of the lowest forms that a learned potential proposed, at 25 °C. Each species' form was chosen by ωB97M-V, allowing for outer waters, and so needn't be its lowest without them, or in another method. Against 553 binding constants that were measured, or follow from measured constants, ωB97M-V's values with no outer waters were 9.3 powers of ten off on average (185% of their mean size), with a mean error of +9.3. The other methods' average misses were: PBE0-D3(BJ) 10.0, r²SCAN-D4 10.1, LC-ωPBE-D3(BJ) 10.4, CCSD(T) 9.1 (on 188). Between like-charged cases that differ only in the ion or the ligand, the 2741 changes were off by 121% of their measured mean size, and 93% of the 1754 of a power of ten or more had the right sign. Within one oxidation state, the 2708 changes were off by 120% of their measured mean size, and 93% of the 1736 of a power of ten or more had the right sign. The check of ωB97M-V, whose marks were 2 powers of ten, 50% and 85%, was missed."], "members": [{"member": "n = 1", "note": "[Ru(H₂O)₆]³⁺ + C₃H₄N₂ ⇌ [Ru(C₃H₄N₂)(H₂O)₅]³⁺ + H₂O.", "ωB97M-V": 9.7, "PBE0-D3(BJ)": 11.3, "r²SCAN-D4": 11.3, "LC-ωPBE-D3(BJ)": 10.7}, {"member": "n = 2", "note": "[Ru(C₃H₄N₂)(H₂O)₅]³⁺ + C₃H₄N₂ ⇌ [Ru(C₃H₄N₂)₂(H₂O)₄]³⁺ + H₂O.", "ωB97M-V": 7.8, "PBE0-D3(BJ)": 9.1, "r²SCAN-D4": 9.1, "LC-ωPBE-D3(BJ)": 8.7}], "agreement": {"margin": 0.5, "all methods": {"on_each_member's_sign": {"agree": 2, "disagree": 0}, "on_each_pair's_order": {"agree": 1, "disagree": 0}}, "PBE0-D3(BJ) against ωB97M-V": {"on_each_member's_sign": {"agree": 2, "disagree": 0}, "on_each_pair's_order": {"agree": 1, "disagree": 0}, "mean_difference": 1.45, "mean_absolute_difference_as_percent_of_the_mean_size": 16.6, "mean_absolute_difference_in_changes_between_members_as_percent_of_their_mean_size": 15.8}, "r²SCAN-D4 against ωB97M-V": {"on_each_member's_sign": {"agree": 2, "disagree": 0}, "on_each_pair's_order": {"agree": 1, "disagree": 0}, "mean_difference": 1.45, "mean_absolute_difference_as_percent_of_the_mean_size": 16.6, "mean_absolute_difference_in_changes_between_members_as_percent_of_their_mean_size": 15.8}, "LC-ωPBE-D3(BJ) against ωB97M-V": {"on_each_member's_sign": {"agree": 2, "disagree": 0}, "on_each_pair's_order": {"agree": 1, "disagree": 0}, "mean_difference": 0.95, "mean_absolute_difference_as_percent_of_the_mean_size": 10.9, "mean_absolute_difference_in_changes_between_members_as_percent_of_their_mean_size": 5.3}}}, {"quantity": "the product's shortest bond from the centre to that ligand, in Å", "methods_and_checks": ["B3LYP-D4 in C-PCM water, with no outer waters. Each species' form was chosen by ωB97M-V, allowing for outer waters, and so needn't be its lowest without them, or in another method."], "members": [{"member": "n = 1", "note": "In [Ru(C₃H₄N₂)(H₂O)₅]³⁺.", "B3LYP-D4": 1.984}, {"member": "n = 2", "note": "In [Ru(C₃H₄N₂)₂(H₂O)₄]³⁺.", "B3LYP-D4": 1.995}]}]}